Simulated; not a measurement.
{"formula": "K2RaSnTe4", "space_group": "I-42m", "property": "effective masses", "method": {"name": "r²SCAN+rVV10 without spin–orbit coupling or phonons, as the bare bands' conductivity masses, averaged over each edge's carriers at 300 K", "program": "The DFT code and BoltzTraP2 26.3.1", "known_error": "In our tests against HSE06 with spin–orbit coupling, r²SCAN's mean masses were 8% off for the electrons of 12 semiconductors and 13% off for the holes of nine, which were mostly too light."}, "notes": ["A carrier's mass is the harmonic mean over directions.", "The distance to the next band is the least at one k-point, among the states within 0.1 eV of the edge.", "Spin–orbit coupling on its heavy atoms can change the masses markedly.", "Coordinates of k are in the reciprocal axes of the conventional cell.", "The remaining notes are on the crystal's structure and ground state.", "Nearly all the compounds of Ra from which the hull is built are copies of like elements' compounds, so a missing competing phase is likelier than usual.", "Without spin–orbit coupling, a narrow gap in r²SCAN+rVV10 of a compound of Sb, Te, Hg or Tl can be too wide as well as too narrow."], "structure": {"cell": {"a": 8.426, "c": 8.512}, "sites": [["K", "4c", 0, 0.5, 0], ["Ra", "2a", 0, 0, 0], ["Sn", "2b", 0, 0, 0.5], ["Te", "8i", 0.193, 0.193, 0.3139]], "relaxed_in": "r²SCAN+rVV10", "starting_structure": "a calculated one, made by putting other elements into a structure from the Materials Project or the Crystallography Open Database, with its cell estimated from like compounds, by learned potentials and a fit to DFT's volumes"}, "values": {"electron_mass_mₑ": 0.41, "electron_masses_by_direction_mₑ": {"in the ab plane": 0.43, "along c": 0.37}, "electron_density_of_states_mass_mₑ": 0.39, "effective_density_of_conduction_states_at_300_K_per_cm3": 6.1e+18, "conduction_bottom_at": "zone-boundary point k = (0, 0, 1)", "distance_to_the_next_conduction_band_eV": 1.7, "hole_mass_mₑ": 0.94, "hole_masses_by_direction_mₑ": {"in the ab plane": 0.69, "along c": 3.6}, "hole_density_of_states_mass_mₑ": 1.2, "effective_density_of_valence_states_at_300_K_per_cm3": 3.1e+19, "valence_top_at": "zone-boundary point k = (0, 0, 1)", "distance_to_the_next_valence_band_eV": 0.2}, "ground_state": {"method": "r²SCAN+rVV10", "program": "dft", "energy_above_hull_meV_per_atom": 0, "magnetic_order": "none"}, "run_times": {"this_property": ["r²SCAN+rVV10 single point with band energies, 2 runs (8 atoms, 32 k-points): 52 s (bands at 23 k-points) and 55 s (bands at 27 k-points) on 4 vCPUs (Intel Xeon).", "r²SCAN+rVV10 single point with band energies, 4 runs (8 atoms, 32 k-points): from 17 s (bands at 126 k-points) to 82 s (bands at 320 k-points) on 16 vCPUs, summing to 2.8 min.", "BoltzTraP2, band interpolation and Boltzmann transport (8 atoms, 5 bands, 287 irreducible k-points): 8 s on 4 vCPUs (Intel Xeon).", "Together these used 52 vCPU-minutes."]}}